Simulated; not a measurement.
{"material": "amorphous Zr₈₀Zn₂₀", "family": "amorphous metals", "design": {"base": "Zr", "second": "Zn", "second_percent": 20, "third": null, "third_percent": 0, "fourth": null, "fourth_percent": 0}, "nominal_atomic_percent": {"Zn": 20.0, "Zr": 80.0}, "method": "One cell of this glass, which learned potentials quenched from the melt and DFT then relaxed. One cell's values scatter about the glass's. So fast a quench leaves more disorder than a real glass has, and the composition may really crystallise or unmix. VASP then calculated the cells in r²SCAN at one k-point, without spin. A cell counts as relaxed if no force is over 0.15 eV/Å. For the moduli, our DFT code relaxed the atoms of this cell further, to a tolerance of 0.01 eV/Å, in r²SCAN at one k-point, at VASP's volume and with spin treated as in VASP. Atoms moved by up to 0.69 Å, so the moduli are of a slightly different structure from the other values'. Our DFT code then relaxed the atoms again under each of six strains, at ±1%. A cell gives no moduli if an atom then moves by over 0.15 Å. One k-point is coarse for a metal, so a finer mesh could move the moduli either way. The moduli are Voigt's averages, an upper bound. Neighbours are counted within the mean of their solid-angle shells, and their means are over the atoms. The mean bond length averages each kind of bond's median. The formation energy is from the elements' crystals and molecules, whose runs had their own cutoff and k-meshes, with no correction.", "check_against_measurements": {"summary": "Against measurements on amorphous metals, this method's mean error, and its root-mean-square error in a change, were: density 3% high and 9% (31 cases); Young's modulus 9% low and 17% (58 cases, and 2 with no value). Over amorphous materials of all sorts, they were 1% high and 2% for 50 bond lengths, and 1% high and 13% for 53 coordination numbers. No formation energy or thermal conductivity was compared. Magnetisations were compared almost only for alloys rich in Fe, Co and Ni. The spins start parallel, so a dilute alloy can keep a moment here and really be no ferromagnet, as Co₄₅Y₅₅ did, with 0.12 T. Moduli for which DFT relaxed the atoms under strain, as here, weren't compared with measurements. In those that were, a learned potential proposed how the atoms shift, which relaxes them less fully, and so gives stiffer values. So this record's method is probably further below measured moduli, on average, than that comparison shows.", "properties": {"density": {"bar": "missed, with an error in a change of 9%, against a bar of 5.5% and 80% for predicting no change", "least_change_taken_as_resolved": "10%"}, "Young's modulus": {"bar": "unchecked", "least_change_taken_as_resolved": "22%"}}}, "atoms_in_the_cell": {"Zn": 20, "Zr": 80}, "density_g_per_cm3": 6.66, "youngs_modulus_gpa": 57.368, "mean_coordination": 12.1, "mean_bond_length_angstrom": 3.13, "formation_energy_ev_per_atom": -0.007, "bulk_modulus_gpa": 92.961, "shear_modulus_gpa": 20.53, "failures": [], "structure_from_the_learned_potential": {"cubic_cell_side_angstrom": 12.921, "positions_angstrom": {"Zn": [[7.111, 6.267, 11.285], [7.189, 0.251, 0.768], [12.64, 0.802, 2.153], [10.875, 8.688, 12.8], [3.061, 6.346, 11.823], [11.686, 4.837, 11.208], [10.297, 11.249, 3.922], [5.022, 12.764, 12.479], [9.515, 10.2, 7.922], [2.953, 3.207, 9.481], [1.045, 10.954, 8.805], [1.26, 2.422, 4.673], [9.202, 2.21, 5.136], [11.683, 6.585, 3.352], [8.616, 11.033, 0.602], [1.065, 6.444, 1.479], [9.131, 4.837, 11.659], [8.408, 6.29, 1.541], [4.759, 5.718, 4.621], [5.396, 3.416, 8.798]], "Zr": [[7.996, 8.528, 12.689], [2.138, 11.857, 0.865], [1.076, 7.911, 3.976], [9.719, 7.3, 7.404], [8.34, 9.427, 5.482], [7.165, 1.808, 3.41], [2.165, 1.919, 1.858], [5.645, 0.311, 5.488], [9.777, 8.88, 2.508], [11.068, 5.965, 0.763], [9.016, 4.431, 6.468], [4.927, 4.251, 11.457], [0.895, 3.555, 7.208], [2.614, 8.868, 0.101], [5.364, 10.21, 5.249], [8.981, 6.593, 4.422], [1.11, 4.104, 12.502], [1.282, 9.864, 6.276], [0.576, 6.801, 6.814], [0.029, 9.133, 1.567], [12.903, 3.947, 2.548], [11.398, 8.795, 5.31], [8.727, 12.552, 5.756], [5.177, 8.538, 11.296], [11.461, 11.556, 6.655], [11.652, 1.22, 4.649], [4.776, 12.8, 2.443], [12.128, 8.833, 8.787], [5.38, 10.061, 0.961], [9.728, 0.258, 12.032], [1.413, 5.49, 9.623], [7.069, 1.792, 11.07], [6.919, 11.184, 11.153], [0.266, 0.689, 12.315], [12.885, 2.595, 10.023], [8.132, 3.259, 0.661], [11.375, 11.419, 1.002], [11.693, 4.593, 5.357], [6.701, 11.379, 7.842], [2.619, 0.014, 4.545], [3.499, 5.043, 7.204], [10.959, 1.81, 7.489], [5.327, 2.505, 0.965], [0.277, 10.367, 11.532], [6.557, 4.735, 2.925], [9.947, 10.232, 10.741], [11.176, 2.793, 0.309], [4.937, 0.656, 9.522], [4.939, 6.38, 9.253], [3.516, 11.697, 7.413], [6.206, 3.763, 5.993], [3.425, 11.089, 10.877], [3.323, 4.726, 1.519], [7.771, 5.015, 8.968], [6.568, 7.025, 6.492], [11.759, 12.525, 9.674], [4.209, 2.736, 3.981], [3.788, 7.468, 2.709], [3.041, 10.216, 3.284], [0.111, 11.319, 3.782], [6.627, 8.089, 3.307], [11.4, 4.955, 8.45], [3.463, 7.826, 5.889], [0.715, 0.3, 6.887], [4.892, 9.221, 8.333], [9.653, 0.656, 2.249], [2.056, 5.14, 4.53], [7.555, 1.894, 7.748], [3.549, 1.918, 6.923], [1.949, 0.511, 9.566], [2.256, 8.433, 9.386], [3.118, 1.744, 11.95], [9.788, 2.699, 10.067], [7.627, 8.509, 9.334], [5.545, 6.607, 0.645], [7.442, 11.283, 3.11], [10.078, 7.077, 10.51], [8.847, 12.739, 9.204], [9.846, 3.906, 2.972], [0.183, 7.305, 11.628]]}}, "structure_relaxed_by_dft": {"cubic_cell_side_angstrom": 12.898, "positions_angstrom": {"Zn": [[7.173, 6.296, 11.325], [7.183, 0.395, 0.756], [12.54, 0.784, 2.058], [10.895, 8.656, 12.841], [3.094, 6.34, 11.657], [11.686, 4.796, 11.159], [10.238, 11.205, 3.913], [5.065, 12.657, 12.449], [9.452, 10.166, 7.869], [2.966, 3.258, 9.549], [1.014, 10.901, 8.749], [1.254, 2.337, 4.619], [9.202, 2.226, 5.132], [11.484, 6.627, 3.311], [8.484, 11.115, 0.654], [0.92, 6.392, 1.451], [9.135, 4.7, 11.518], [8.25, 6.317, 1.454], [4.884, 5.742, 4.918], [5.429, 3.363, 8.833]], "Zr": [[8.014, 8.662, 12.627], [2.029, 11.755, 0.994], [1.088, 7.599, 3.954], [9.697, 7.324, 7.456], [8.327, 9.404, 5.424], [7.117, 1.867, 3.38], [2.063, 1.955, 1.772], [5.632, 0.314, 5.425], [9.64, 8.851, 2.481], [10.94, 5.873, 0.762], [9.037, 4.511, 6.427], [5.072, 4.25, 11.49], [0.948, 3.525, 7.126], [2.634, 8.671, 0.385], [5.323, 10.204, 5.236], [8.764, 6.44, 4.257], [1.163, 4.017, 12.423], [1.27, 9.826, 6.131], [0.632, 6.697, 6.672], [0.022, 9.104, 1.712], [12.855, 3.896, 2.531], [11.369, 8.734, 5.297], [8.819, 12.538, 5.806], [5.093, 8.725, 11.367], [11.511, 11.434, 6.738], [11.624, 1.192, 4.612], [4.7, 12.801, 2.382], [12.221, 8.628, 8.749], [5.409, 10.068, 1.036], [9.678, 0.185, 11.969], [1.351, 5.622, 9.465], [7.214, 1.902, 10.979], [6.95, 11.222, 11.046], [0.348, 0.542, 12.185], [0.045, 2.657, 9.948], [8.01, 3.39, 0.639], [11.286, 11.367, 1.057], [11.662, 4.581, 5.259], [6.699, 11.373, 7.714], [2.608, 12.843, 4.484], [3.611, 5.013, 7.313], [11.007, 1.784, 7.426], [5.219, 2.509, 0.926], [0.281, 10.297, 11.552], [6.22, 4.821, 2.8], [10.042, 10.151, 10.674], [11.13, 2.694, 0.205], [4.968, 0.551, 9.489], [5.037, 6.476, 9.318], [3.516, 11.672, 7.32], [6.256, 3.597, 5.988], [3.249, 11.201, 10.928], [3.213, 4.845, 1.462], [7.795, 5.003, 8.922], [6.613, 7.08, 6.582], [11.756, 12.628, 9.695], [4.214, 2.769, 3.934], [3.842, 7.338, 2.985], [2.998, 10.117, 3.269], [0.059, 11.343, 3.848], [6.595, 8.09, 3.348], [11.456, 5.17, 8.354], [3.514, 7.862, 6.206], [0.731, 0.244, 6.811], [4.926, 9.449, 8.642], [9.568, 0.749, 2.266], [2.209, 4.961, 4.586], [7.633, 1.935, 7.762], [3.567, 1.912, 6.906], [1.946, 0.562, 9.411], [2.339, 8.444, 9.425], [3.116, 1.595, 11.907], [9.918, 2.684, 9.892], [7.633, 8.479, 9.375], [5.422, 6.79, 0.596], [7.399, 11.39, 3.19], [10.09, 7.069, 10.593], [8.857, 12.683, 9.172], [9.744, 3.904, 2.893], [0.229, 7.24, 11.667]]}}, "run_times": ["tight r²SCAN relaxation in our DFT code, 6 runs (100 atoms): 41 to 103 s each on 16 vCPUs (AMD EPYC, Intel Xeon).", "r²SCAN relaxations in our DFT code at a strain of each sign, 29 runs (100 atoms): 59 to 244 s each on 16 vCPUs (AMD EPYC, Intel Xeon)."]}